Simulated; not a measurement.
{"film": "amorphous La₂Si₂O₇", "guest": "Hf", "method": "Plane-wave PAW DFT in our DFT code, at Γ, in fixed periodic cells with one added atom of the guest. Many starts were proposed by a learned potential, and r²SCAN found every structure here, with a cutoff of 330 eV, coarse grids and a held total spin. Energies are single points at those structures, with a free spin and the program's search for lower electronic states, in r²SCAN, r²SCAN+rVV10 and PBEsol at 570 eV, and in HSE06 and DD-PBE0 at 510 eV. (The cutoffs are smooth, and the program's warnings quote their upper ends, 10% higher.) Another method may prefer another site, spin or path than r²SCAN's. DD-PBE0 is PBE0 with 1/ε∞ of exact exchange, here 0.31. A full shell with a wide gap was tested for a magnetic state only in r²SCAN. There is no spin–orbit coupling, and no thermal or zero-point term. A cell's highest filled and lowest empty Kohn–Sham levels are given where they lie at the guest, shifted for its images, which can put them outside the gap.", "cells": "The film is modelled by 6 periodic cells, with no surface, which were chosen from 8 for a low energy, a wide gap and few dangling bonds. First the learned potential PET-MAD-S 1.6 quenched them from the melt at a median rate of about 70 K/ps, with springs to keep hot anions from pairing. r²SCAN, in an earlier build of our DFT code, then aged each by keeping whichever of over 100 local disturbances lowered it, and r²SCAN+rVV10 relaxed it to zero stress. This record uses 2 of them.", "check_against_measurements": "We found no measured energy of solution or charge level to check these against. Ten ions' bonds in silica, two silicate glasses and As₂Se₃ were a mean of 3.7% from those in X-ray absorption, and mostly too long, which missed our mark of 3%. The measured ions have compensating charges nearby, which these lack, and six are in a glass of another composition.", "known_errors": "Cells scatter by a median 0.14 eV, and in 10 trials another seed's first search moved the stablest energy by a mean of 0.15 eV (each about 6% of a typical one), and at worst by 0.65 eV. In cells four times as large, 9 energies at charge +1 moved by a mean of 0.02 eV (about 1%), 16 at +2 by 0.10 eV (2%), and 10 at higher charges by 0.25 eV (5%), and at worst by 0.53 eV. About a tenth of charged sites have a potential that is centred away from the guest, and can be further off. VASP's r²SCAN, at the same structures, differed from 21 energies of solution by a mean of 0.04 eV (1.5%). A search twice as hard found a site over 0.1 eV lower for 16 of 81 charges, and ended that much higher for 3. Real films have rarer and deeper sites, and other defects, than a few small cells do, and their density may differ.", "film_alone": {"atoms_in_a_cell": {"La": 20, "O": 70, "Si": 20}, "density_g_per_cm3": 4.71, "r²SCAN_permittivity_at_Γ_as_a_median_of_three_cells": {"static": 13.55, "optical": 3.24}, "gap_at_Γ_eV": {"r²SCAN": 4.78, "r²SCAN+rVV10": 4.72, "PBEsol": 4.19, "HSE06": 6.01, "DD-PBE0": 7.32}}, "definitions": "An energy of solution is that of moving one atom from its own crystal (hcp Hf, relaxed in each semilocal method on a dense mesh), or from the vacuum, to the lowest site found in a cell. Any electrons go to or from the middle of that method's gap. A real contact sets another Fermi level, and each eV higher adds the charge × 1 eV, so a negative energy needn't mean that the metal dissolves. A charge is the whole cell's, and needn't be the guest's oxidation state. Its images are corrected by Kumagai and Oba's scheme. Charges from 0 to +4 were tried. A learned potential relaxed over 100 starts in a cell, in its voids and its bonds, and at each charge r²SCAN relaxed the lowest few and some others. In cell 1 r²SCAN also started from low sites found there for W, Ru and Mg. In cell 2 r²SCAN also started from low sites found there for Pt, Mn and Mo. The guest replaces no atom, so a slow reaction with the film could end lower. A charge has values only if r²SCAN leaves no loose electron, hole or spin in the film in at least half of the cells, though the film's own bonds may take up or give a pair of electrons. A level under 0 or over the gap lies in a band. Two of the film's atoms count as bonded up to 0.33 Å over their covalent radii's sum, unless both are Si, Ge, B or P and they share two or more N, O or C neighbours. A bond is listed as broken or made only if their distance also changes by over 0.5 Å, and a metal's contacts with metals, Si or Ge aren't listed.", "stablest_charge_at_mid-gap": {"r²SCAN": "+4", "r²SCAN+rVV10": "+4", "PBEsol": "+4", "HSE06": "+4", "DD-PBE0": "+4"}, "its_mean_energy_of_solution_eV": {"from_its_crystal": {"r²SCAN+rVV10": -5.29, "PBEsol": -4.7}, "from_the_free_atom": {"r²SCAN": -11.39, "r²SCAN+rVV10": -11.98, "PBEsol": -11.76, "HSE06": -11.56, "DD-PBE0": -12.08}}, "references'_moments_μB": {"the_free_atom": 2.0}, "mean_charge_levels_over_the_valence_edge_eV": {"r²SCAN": {"+4/+3": 3.56, "+3/+2": 3.66, "+2/+1": 3.68, "+1/0": 3.94}, "r²SCAN+rVV10": {"+4/+3": 3.49, "+3/+1": 3.66, "+1/0": 3.94}, "PBEsol": {"+4/+2": 3.24, "+2/+1": 3.36, "+1/0": 3.54}, "HSE06": {"+4/+2": 4.43, "+2/+1": 4.48, "+1/0": 4.75}, "DD-PBE0": {"+4/+2": 5.21, "+2/+1": 5.24, "+1/0": 5.58}}, "methods_agree_on": {"the_stablest_charge": true, "the_sign_from_its_crystal": true, "the_sign_from_the_free_atom": true}, "by_charge": {"0": {"mean_from_its_crystal_eV": {"r²SCAN": 0.25, "r²SCAN+rVV10": 0.02, "PBEsol": 0.28}, "mean_from_the_free_atom_eV": {"r²SCAN": -6.11, "r²SCAN+rVV10": -6.67, "PBEsol": -6.78, "HSE06": -5.49, "DD-PBE0": -5.47}, "r²SCAN_lowest_sites": {"cell 1": {"from_its_crystal_eV": -0.3, "film's_bonds_changed": {"broken": {"La–O": 38, "Si–O": 3}, "made": {"La–O": 35, "Si–O": 2}}, "neighbours_Å": "O 1.96, O 2.00, O 2.19, O 2.24, Si 2.81", "guest's_Bader_charge_e": 1.74, "cell's_moment_μB": 0, "highest_filled_level": {"over_the_film's_valence_edge_eV": 4.07, "share_on_the_guest": 0.33}, "atoms_within_3.6_Å_of_the_guest_xyz": "O 1.60 -0.97 0.57; O 0.26 1.93 0.44; O -0.74 -2.04 -0.27; O -1.69 0.20 -1.46; Si -2.55 0.15 1.17; Si 0.26 -3.29 -0.04; Si -2.97 1.17 -1.42; La -0.40 -0.72 -3.41; O -3.19 1.49 0.20; O 0.20 -1.34 3.26; La 3.01 -1.43 -1.25"}, "cell 2": {"from_its_crystal_eV": 0.8, "film's_bonds_changed": {"broken": {"La–O": 4, "Si–O": 3}, "made": {"La–O": 7, "Si–O": 1}}, "neighbours_Å": "O 1.91, O 1.96, O 2.02, O 2.11, Si 2.72", "guest's_Bader_charge_e": 2.41, "cell's_moment_μB": 0, "highest_filled_level": {"over_the_film's_valence_edge_eV": 2.65, "share_on_the_guest": 0.09}, "atoms_within_3.6_Å_of_the_guest_xyz": "O -0.45 -1.68 -0.78; O 0.00 -0.76 1.81; O 1.97 0.42 0.04; O -1.93 0.73 0.42; Si -0.04 1.23 -2.43; Si -3.11 -0.48 0.51; La -0.31 -3.10 1.12; Si 3.26 -0.32 0.71; O -2.56 -1.77 1.32; La -1.71 -1.46 -2.78; O 0.28 3.58 -0.14"}}}, "+1": {"mean_from_its_crystal_eV": {"r²SCAN": -1.3, "r²SCAN+rVV10": -1.56, "PBEsol": -1.16}, "mean_from_the_free_atom_eV": {"r²SCAN": -7.66, "r²SCAN+rVV10": -8.24, "PBEsol": -8.22, "HSE06": -7.23, "DD-PBE0": -7.39}, "r²SCAN_lowest_sites": {"cell 1": {"from_its_crystal_eV": -2.07, "charge_correction_in_that_eV": 0.16, "film's_bonds_changed": {"broken": {"La–O": 38, "Si–O": 3}, "made": {"La–O": 35, "Si–O": 2}}, "neighbours_Å": "O 1.97, O 1.98, O 2.18, O 2.19, Si 2.76", "guest's_Bader_charge_e": 2.06, "cell's_moment_μB": 1.0, "guest's_Hirshfeld_moment_μB": 0.43, "highest_filled_level": {"over_the_film's_valence_edge_eV": 3.04, "share_on_the_guest": 0.36}, "atoms_within_3.6_Å_of_the_guest_xyz": "O 1.65 -0.96 0.49; O 0.30 1.91 0.42; O -0.68 -2.04 -0.34; O -1.58 0.22 -1.50; Si -2.51 0.11 1.16; Si 0.32 -3.29 -0.06; O -3.10 1.46 0.19; Si -2.90 1.16 -1.43; O 0.24 -1.30 3.24"}, "cell 2": {"from_its_crystal_eV": -0.53, "charge_correction_in_that_eV": 0.24, "film's_bonds_changed": {"broken": {"La–O": 14, "Si–O": 2}, "made": {"La–O": 15, "Si–O": 1}}, "neighbours_Å": "O 1.97, O 2.00, O 2.03, O 2.07, O 2.29, O 2.32", "guest's_Bader_charge_e": 2.64, "cell's_moment_μB": 1.0, "atoms_within_3.6_Å_of_the_guest_xyz": "O 0.80 -0.90 -1.56; O 1.65 -0.28 1.10; O -0.85 -1.33 1.28; O -0.21 1.93 0.73; O -1.96 -0.28 -1.15; O 0.02 1.61 -1.67; Si 0.27 2.88 -0.63; Si -1.62 -1.05 2.72; O 1.44 -3.06 -0.24; La -0.59 -2.79 -1.87; La 3.17 -1.42 -0.59; O 3.13 0.83 -1.43; O -1.80 0.53 3.03"}}}, "+2": {"mean_from_its_crystal_eV": {"r²SCAN": -2.59, "r²SCAN+rVV10": -2.85, "PBEsol": -2.42}, "mean_from_the_free_atom_eV": {"r²SCAN": -8.95, "r²SCAN+rVV10": -9.54, "PBEsol": -9.48, "HSE06": -8.71, "DD-PBE0": -8.97}, "r²SCAN_lowest_sites": {"cell 1": {"from_its_crystal_eV": -2.98, "charge_correction_in_that_eV": 0.56, "film's_bonds_changed": {"broken": {"La–O": 38, "Si–O": 3}, "made": {"La–O": 35, "Si–O": 2}}, "neighbours_Å": "O 1.97, O 1.97, O 2.09, O 2.15, Si 2.68", "guest's_Bader_charge_e": 2.46, "cell's_moment_μB": 0, "highest_filled_level": {"over_the_film's_valence_edge_eV": 0.72, "share_on_the_guest": 0.18}, "lowest_empty_level": {"over_the_film's_valence_edge_eV": 3.92, "share_on_the_guest": 0.32}, "atoms_within_3.6_Å_of_the_guest_xyz": "O 0.35 1.91 0.33; O 1.74 -0.90 0.25; O -1.28 0.27 -1.63; O -0.61 -2.02 -0.41; Si -2.45 0.10 1.08; O 0.33 -1.17 2.98; O -2.90 1.44 0.07; Si 0.41 -3.26 -0.17; Si -2.68 1.15 -1.56; O -3.33 -1.19 0.60"}, "cell 2": {"from_its_crystal_eV": -2.2, "charge_correction_in_that_eV": 0.56, "film's_bonds_changed": {"broken": {"La–O": 12, "Si–O": 2}, "made": {"La–O": 14, "Si–O": 1}}, "neighbours_Å": "O 1.97, O 1.98, O 2.04, O 2.09, O 2.32, O 2.34", "guest's_Bader_charge_e": 2.64, "cell's_moment_μB": 0, "highest_filled_level": {"over_the_film's_valence_edge_eV": 0.71, "share_on_the_guest": 0.01}, "atoms_within_3.6_Å_of_the_guest_xyz": "O 0.81 -0.89 -1.55; O 1.62 -0.28 1.11; O -0.86 -1.39 1.23; O -0.26 1.96 0.68; O 0.06 1.58 -1.70; O -1.99 -0.35 -1.19; Si 0.27 2.89 -0.69; Si -1.62 -1.14 2.68; La -0.58 -2.74 -1.86; O 1.40 -3.09 -0.29; O -1.75 0.45 3.02; La 3.22 -1.48 -0.53"}}}, "+3": {"mean_from_its_crystal_eV": {"r²SCAN": -3.87, "r²SCAN+rVV10": -4.16, "PBEsol": -3.46}, "mean_from_the_free_atom_eV": {"r²SCAN": -10.23, "r²SCAN+rVV10": -10.84, "PBEsol": -10.52, "HSE06": -10.07, "DD-PBE0": -10.47}, "r²SCAN_lowest_sites": {"cell 1": {"from_its_crystal_eV": -4.16, "charge_correction_in_that_eV": 1.16, "film's_bonds_changed": {"broken": {"La–O": 35, "Si–O": 2}, "made": {"La–O": 38, "Si–O": 2}}, "neighbours_Å": "O 1.93, O 2.01, O 2.02, O 2.16, O 2.23, O 2.36", "guest's_Bader_charge_e": 2.67, "cell's_moment_μB": 1.0, "atoms_within_3.6_Å_of_the_guest_xyz": "O 0.41 -0.46 -1.83; O 0.44 -1.72 0.93; O -1.94 -0.41 0.37; O 1.98 0.72 0.44; O -0.54 2.16 -0.17; O 0.18 0.95 2.15; Si 1.72 1.35 1.95; O -1.86 1.39 -2.25; Si -1.92 2.51 -1.00; La -2.00 -2.45 1.59; O -1.37 -3.14 -0.94; La 1.86 2.83 -1.10; La -1.78 2.09 2.29"}, "cell 2": {"from_its_crystal_eV": -3.57, "charge_correction_in_that_eV": 0.67, "film's_bonds_changed": {"broken": {"La–O": 14, "Si–O": 1}, "made": {"La–O": 14, "Si–O": 1}}, "neighbours_Å": "O 1.99, O 2.02, O 2.11, O 2.12, O 2.14, La 3.54", "guest's_Bader_charge_e": 2.27, "cell's_moment_μB": 1.0, "guest's_Hirshfeld_moment_μB": 0.43, "highest_filled_level": {"over_the_film's_valence_edge_eV": 2.49, "share_on_the_guest": 0.39}, "atoms_within_3.6_Å_of_the_guest_xyz": "O -0.77 -0.37 -1.79; O 0.13 -1.89 0.70; O -1.90 0.10 0.92; O 0.83 0.64 1.84; O -0.61 2.04 -0.23; La -2.70 1.08 -1.44; Si 2.32 1.13 2.24; Si 0.95 -2.68 1.90; Si -2.89 -1.13 1.44; La -1.24 0.90 3.17; O 3.22 1.12 0.90; La 2.75 1.83 -1.27"}}}, "+4": {"mean_from_its_crystal_eV": {"r²SCAN+rVV10": -5.29, "PBEsol": -4.7}, "mean_from_the_free_atom_eV": {"r²SCAN": -11.39, "r²SCAN+rVV10": -11.98, "PBEsol": -11.76, "HSE06": -11.56, "DD-PBE0": -12.08}, "r²SCAN_lowest_sites": {"cell 1": {"charge_correction_in_that_eV": 1.93, "film's_bonds_changed": {"broken": {"La–O": 37, "Si–O": 2}, "made": {"La–O": 39, "Si–O": 2}}, "neighbours_Å": "O 1.94, O 2.00, O 2.02, O 2.15, O 2.22, O 2.34", "guest's_Bader_charge_e": 2.67, "cell's_moment_μB": 0, "atoms_within_3.6_Å_of_the_guest_xyz": "O 0.43 -0.46 -1.84; O 0.40 -1.75 0.89; O -1.95 -0.42 0.34; O 1.99 0.69 0.43; O -0.49 2.16 -0.14; O 0.19 0.88 2.16; Si 1.73 1.30 1.94; O -1.76 1.41 -2.23; Si -1.86 2.51 -0.97; La -2.05 -2.42 1.59; La 1.88 2.83 -1.08; O -1.41 -3.18 -0.89; La -1.73 2.08 2.37"}, "cell 2": {"from_its_crystal_eV": -4.86, "charge_correction_in_that_eV": 1.42, "film's_bonds_changed": {"broken": {"La–O": 31, "Si–O": 3}, "made": {"La–O": 29, "Si–O": 3}}, "neighbours_Å": "O 1.87, O 1.93, O 2.10, O 2.19, O 2.30, O 2.92", "guest's_Bader_charge_e": 2.56, "cell's_moment_μB": 0, "highest_filled_level": {"over_the_film's_valence_edge_eV": -0.66, "share_on_the_guest": 0.03}, "atoms_within_3.6_Å_of_the_guest_xyz": "O -1.34 0.85 1.00; O 0.80 1.65 -0.61; O 0.94 -0.52 1.81; O -0.24 -0.39 -2.14; O 0.94 -2.10 -0.12; Si 0.88 -2.16 1.51; O -2.58 -0.68 -1.20; Si -1.56 -1.33 -2.28; O -0.64 -2.71 1.80; La -1.05 3.12 0.65; O 1.19 2.84 1.84"}}}}, "doubts": ["Some of these results are doubtful; see the notes after them."], "notes_on_the_results": {"doubts": ["At charge 0 in cell 1, the charge may only just stay at the guest, as it didn't in the search's first look, which can have been at another site.", "At charge +1 in cell 2, in r²SCAN, r²SCAN+rVV10, PBEsol, HSE06 and DD-PBE0, an electron lies in the film, away from the guest.", "At charge +3 in cell 1, in r²SCAN, r²SCAN+rVV10, PBEsol, HSE06 and DD-PBE0, an electron lies in the film, away from the guest."]}, "run_times": ["the guest's starting places, by geometry alone, 2 runs: 9 to 15 s each on 4 vCPUs (AMD EPYC 9755).", "relaxations with a learned potential, and not DFT, 20 runs (111 atoms): 7 to 41 s each on one shared H100.", "relaxations at each charge, in r²SCAN at the searches' cutoff, in our DFT code, 2 runs (111 atoms): 167 to 208 s each on one H100.", "relaxations at each charge, in r²SCAN at the searches' cutoff, in our DFT code, 12 runs (111 atoms): 303 to 2,696 s each on 4 vCPUs (AMD EPYC 9755).", "relaxations of the film with the guest taken out, in r²SCAN at the searches' cutoff, in our DFT code, 9 runs (110 atoms): 390 to 1,774 s each on 4 vCPUs (AMD EPYC 9755).", "single points in r²SCAN, with the search for lower states, in our DFT code, 9 runs (110 atoms): 100 to 466 s each on 8 vCPUs (AMD EPYC 9755).", "single points in r²SCAN, then r²SCAN+rVV10, then PBEsol, with the search for lower states, in our DFT code, 12 runs (110 to 111 atoms): 94 to 819 s each on 8 vCPUs (AMD EPYC, AMD EPYC 9755, Intel Xeon).", "single points in HSE06, then DD-PBE0, with the search for lower states, in our DFT code, 2 runs (110 atoms): 14 to 22 s each on one H200.", "single points in HSE06, then DD-PBE0, with the search for lower states, in our DFT code, 10 runs (111 atoms): 17 to 43 s each on one H100.", "the free atom in r²SCAN, in our DFT code (1 atoms): 132 s on 8 vCPUs (AMD EPYC).", "the free atom in r²SCAN+rVV10, in our DFT code (1 atoms): 177 s on 8 vCPUs (AMD EPYC).", "the free atom in PBEsol, in our DFT code (1 atoms): 54 s on 8 vCPUs (AMD EPYC).", "the free atom in HSE06, in our DFT code (1 atoms): 108 s on 8 vCPUs (AMD EPYC).", "the free atom in DD-PBE0, in our DFT code (1 atoms): 446 s on 8 vCPUs (AMD EPYC 9755).", "the guest's own crystal, relaxed in r²SCAN, in our DFT code (2 atoms): 23 s on 8 vCPUs (AMD EPYC).", "the guest's own crystal, relaxed in r²SCAN+rVV10, in our DFT code (2 atoms): 26 s on 8 vCPUs (AMD EPYC).", "the guest's own crystal, relaxed in PBEsol, in our DFT code (2 atoms): 13 s on 8 vCPUs (AMD EPYC)."]}